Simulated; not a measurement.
{"material": "amorphous SiO₂/largely crystalline HfO₂ with an oxide layer of 50% Mo and 50% Y", "family": "dipole layers between amorphous silica and largely crystalline hafnia", "design": {"dopant": "Y", "codopant": "Mo", "share": 50}, "added_cations_1e14_per_cm2": {"Mo": 3.63, "Y": 3.63}, "method": "Learned potentials made this structure. NEP89 quenched the two films, and PET-MAD relaxed them, and then, with every mass set to 25 u, melted the middle of the stack at 5000 K, held it at 3200 K for 4.5 ps, cooled it to 1400 K in 9 ps and then to 100 K, and relaxed it. r²SCAN at 500 eV (PAW, Γ point, dipole correction) then relaxed it for up to 12 steps, towards 0.12 eV/Å. Atoms tagged 0 stayed where the potentials put them, and those tagged 2 moved as one body. The undoped stacks' and crystalline oxides' values were calculated beforehand in the DFT code, with the same PAW files. A threshold shift is the vacuum step of a blank, which is the same stack with a layer of HfO₂, less this stack's.", "check_against_measurements": "This method missed its check: for six elements, differences between mean shifts were 0.32 V off, where 0.25 was allowed and predicting no change gives 0.44. That supports a large change's direction, and not its size. The other quantities are unchecked. No measured shift was compared for Mo. Measured with Y alone, in other stacks: −0.14 V for 0.1 nm of its oxide, and −0.22 V for 0.7 nm (Zheng et al., IEEE Transactions on Electron Devices, 2022).", "limits": "There is no silicon channel, gate metal or fixed charge, and the layer was put at the interface by hand. The potentials have no explicit long-range electrostatics. PET-MAD's energies favour large dipoles more than r²SCAN's do, so it probably exaggerates differences between layers. The slab's free faces can set its gap. The melt's height is fixed by an assumed volume for each oxide, which the added thickness mostly repeats.", "note": "This is one small glass. Its step scatters from glass to glass by 0.6 to 1.2 V, depending on the layer, so only the mean of many is a prediction. A state's shares are as the DFT code divides it among the atoms, and another division would give other shares.", "zero_of_the_shifts": "The blank only adds HfO₂ to HfO₂, which should shift nothing, yet its vacuum step lies 0.26 ± 0.05 V from that of the stack with no layer, for an unknown cause. So the zero of these shifts is unsure by about that much, and those from the blank were mostly more negative than the measured ones. This layer's mean shift is negative from the blank and positive from the stack with no layer, so the calculation doesn't show which way it moves a threshold.", "threshold_shift_of_all_cells_V": {"mean": -0.226, "standard_error": 0.074, "cells": 128, "mean_from_the_stack_with_no_layer": 0.039}, "r2SCAN": {"vacuum_step_hafnia_less_silica_eV": -0.661, "slab_gap_eV": 2.871, "highest_filled_state_shares": {"Si": 0.0, "O": 0.95, "Hf": 0.05, "Mo": 0.0, "Y": 0.0}, "lowest_empty_state_shares": {"Si": 0.0, "O": 0.42, "Hf": 0.01, "Mo": 0.55, "Y": 0.02}, "threshold_shift_V": -0.965, "largest_force_left_eV_per_angstrom": 1.016, "dopants": {"Mo": {"effective_coordination_number": 3.89, "oxygen_bond_angstrom": 1.774, "share_of_its_oxygens_on_Si": 0.12, "share_of_its_oxygens_on_Hf": 0.25}, "Y": {"effective_coordination_number": 5.5, "oxygen_bond_angstrom": 2.272, "share_of_its_oxygens_on_Si": 0.1, "share_of_its_oxygens_on_Hf": 0.45}}, "Si_O_Si_bridges": 46, "oxygens_on_one_Si": 4, "O_O_bonds": 0}, "structure_from_the_learned_potentials": {"cell_angstrom": [10.5, 10.5, 30.0], "elements": "Si Si O O Si O O Si O Si Si Si O O O O Si Si O O O O Si O O O O O Si O Si O O O O O Si O Si O Si O O O O O O O O O Si O Si Si Si Si O Si O O O O O Si Si O O O O O O Si O O O O O O Hf O O O O O Hf O O Hf O Hf O O Hf O O O Hf Hf O Hf Hf O O Hf O O O O Hf Hf O Hf Hf Hf O O O O Hf O O O O O O O Hf O Hf Hf O O Hf O O O O Hf Hf Hf O Hf O O Mo O O Y O O Y O Mo O Y O O Y O Mo O O O O O O O O O Mo", "tags": "10011110111001011101001010100101101010011100011111101000111000010011101011221221211222222111112112122221121222212121111222111111212221212121112211111111111111111111111111", "positions_angstrom": [[7.242, 4.332, 12.068], [10.06, 7.42, 6.272], [2.42, 7.739, 7.41], [3.711, 8.191, 9.799], [0.479, 8.55, 11.092], [0.626, 3.484, 9.412], [5.999, 5.833, 9.77], [6.4, 3.985, 6.818], [5.23, 0.271, 10.594], [2.564, 2.613, 13.068], [8.425, 1.815, 11.898], [7.18, 6.887, 5.966], [9.618, 8.591, 7.324], [3.921, 2.159, 12.239], [2.889, 2.609, 8.334], [0.511, 9.65, 9.889], [0.373, 3.569, 11.003], [7.409, 5.084, 9.389], [6.654, 5.325, 5.876], [10.396, 5.078, 11.364], [2.307, 5.9, 5.615], [6.117, 7.909, 5.235], [4.943, 5.055, 10.76], [0.992, 3.598, 6.808], [4.38, 3.827, 9.894], [8.722, 7.001, 5.406], [9.606, 7.751, 11.437], [6.251, 1.048, 8.382], [8.091, 9.01, 7.688], [5.659, 4.668, 12.163], [3.432, 8.661, 8.26], [2.507, 0.781, 10.483], [1.036, 4.122, 17.203], [0.709, 1.144, 8.256], [7.539, 3.914, 10.515], [4.889, 4.062, 7.388], [9.224, 6.186, 11.212], [2.571, 5.163, 8.089], [4.986, 8.916, 5.86], [1.443, 7.338, 10.606], [1.614, 0.177, 9.247], [1.058, 9.278, 12.426], [0.806, 8.001, 5.368], [0.138, 6.085, 7.033], [6.625, 2.439, 6.237], [8.658, 0.615, 13.0], [7.644, 1.12, 10.694], [8.098, 5.699, 12.32], [1.655, 3.254, 11.898], [8.626, 6.104, 9.689], [3.006, 7.314, 10.98], [2.778, 10.134, 8.253], [2.537, 9.146, 13.12], [1.266, 2.675, 8.143], [3.678, 4.028, 8.454], [6.469, 0.862, 6.757], [3.6, 5.852, 11.017], [3.88, 0.747, 11.392], [7.647, 2.954, 12.799], [7.447, 4.266, 8.018], [7.717, 10.283, 6.701], [4.834, 8.659, 7.466], [3.55, 8.438, 5.173], [6.65, 0.291, 9.741], [1.484, 5.181, 6.863], [7.299, 7.582, 7.451], [2.596, 3.872, 14.181], [7.541, 9.496, 9.192], [9.816, 2.408, 11.394], [5.354, 0.035, 5.832], [3.64, 10.183, 12.585], [2.321, 7.546, 5.796], [10.391, 3.325, 15.011], [0.15, 6.118, 19.171], [3.679, 4.403, 24.776], [6.124, 7.897, 24.823], [7.873, 0.941, 21.003], [6.444, 6.145, 23.011], [7.561, 0.897, 23.291], [5.121, 7.895, 20.911], [3.723, 6.142, 22.815], [2.649, 6.187, 19.144], [2.609, 7.868, 21.139], [8.978, 9.645, 22.814], [7.562, 4.396, 23.297], [8.932, 7.898, 24.772], [3.678, 0.898, 24.766], [2.313, 7.894, 23.293], [6.119, 0.893, 24.816], [1.358, 4.532, 19.475], [5.087, 7.833, 14.99], [6.971, 8.108, 17.306], [9.305, 9.588, 20.794], [7.866, 4.365, 21.174], [8.926, 0.899, 24.768], [0.932, 8.039, 17.326], [1.358, 7.856, 19.383], [10.226, 6.145, 24.4], [7.827, 7.807, 21.216], [2.313, 4.396, 23.297], [4.978, 9.643, 24.395], [6.443, 2.647, 23.009], [1.198, 9.646, 23.013], [6.69, 4.427, 19.459], [3.279, 3.413, 18.828], [6.123, 4.392, 24.827], [10.41, 7.883, 20.919], [8.972, 2.65, 22.815], [4.975, 6.144, 24.403], [2.309, 0.897, 23.295], [3.722, 2.653, 22.816], [9.259, 6.14, 20.715], [7.564, 7.895, 23.296], [4.197, 2.61, 20.717], [1.194, 6.145, 23.006], [9.908, 0.087, 15.648], [4.09, 7.985, 17.409], [8.06, 9.282, 19.282], [9.362, 2.706, 20.716], [8.93, 4.403, 24.773], [3.726, 9.643, 22.81], [1.192, 2.646, 23.006], [2.632, 1.122, 20.962], [5.198, 4.362, 20.939], [10.427, 4.423, 20.997], [10.382, 0.855, 20.93], [1.31, 0.723, 19.416], [3.28, 5.144, 16.385], [10.225, 9.645, 24.402], [3.998, 6.136, 20.682], [0.874, 7.893, 24.823], [0.869, 0.897, 24.824], [4.975, 2.646, 24.402], [2.609, 4.386, 21.119], [0.873, 4.393, 24.823], [5.73, 2.512, 19.171], [3.682, 7.896, 24.765], [4.079, 9.645, 20.659], [10.224, 2.646, 24.4], [6.601, 7.779, 19.486], [5.564, 9.671, 19.114], [6.805, 0.772, 19.297], [6.449, 9.644, 23.003], [8.972, 6.147, 22.814], [1.247, 4.326, 15.406], [1.233, 1.098, 17.399], [0.874, 5.986, 15.041], [2.666, 0.571, 15.846], [4.804, 10.356, 16.252], [3.146, 7.754, 12.532], [9.724, 2.341, 17.265], [5.868, 4.293, 17.29], [8.401, 0.53, 14.825], [7.325, 9.742, 15.278], [2.449, 7.333, 16.074], [8.316, 0.727, 17.822], [2.037, 1.426, 14.002], [9.198, 9.172, 17.397], [3.95, 2.468, 16.247], [5.409, 8.681, 16.441], [2.646, 9.639, 19.226], [5.168, 0.852, 20.96], [7.925, 6.136, 19.206], [0.07, 9.624, 19.115], [5.423, 6.08, 19.183], [7.964, 2.057, 15.49], [8.368, 3.132, 18.974], [0.437, 2.655, 19.273], [2.401, 9.102, 14.731], [4.182, 3.858, 17.253]]}, "structure_after_r2SCAN": {"cell_angstrom": [10.5, 10.5, 30.0], "elements": "Si Si O O Si O O Si O Si Si Si O O O O Si Si O O O O Si O O O O O Si O Si O O O O O Si O Si O Si O O O O O O O O O Si O Si Si Si Si O Si O O O O O Si Si O O O O O O Si O O O O O O Hf O O O O O Hf O O Hf O Hf O O Hf O O O Hf Hf O Hf Hf O O Hf O O O O Hf Hf O Hf Hf Hf O O O O Hf O O O O O O O Hf O Hf Hf O O Hf O O O O Hf Hf Hf O Hf O O Mo O O Y O O Y O Mo O Y O O Y O Mo O O O O O O O O O Mo", "tags": "10011110111001011101001010100101101010011100011111101000111000010011101011221221211222222111112112122221121222212121111222111111212221212121112211111111111111111111111111", "positions_angstrom": [[7.284, 4.3, 12.073], [10.06, 7.42, 6.272], [2.42, 7.739, 7.41], [3.741, 8.184, 9.781], [0.537, 8.545, 11.149], [0.666, 3.492, 9.42], [6.033, 5.826, 9.77], [6.4, 3.985, 6.818], [5.256, 0.232, 10.547], [2.777, 2.733, 13.01], [8.488, 1.792, 11.895], [7.18, 6.887, 5.966], [9.618, 8.591, 7.324], [4.045, 2.21, 12.098], [2.889, 2.609, 8.334], [0.553, 9.646, 9.939], [0.432, 3.581, 11.017], [7.442, 5.079, 9.396], [6.654, 5.325, 5.876], [10.46, 5.093, 11.36], [2.307, 5.9, 5.615], [6.117, 7.909, 5.235], [4.981, 5.044, 10.757], [0.992, 3.598, 6.808], [4.4, 3.832, 9.88], [8.722, 7.001, 5.406], [9.663, 7.738, 11.476], [6.251, 1.048, 8.382], [8.091, 9.01, 7.688], [5.705, 4.657, 12.154], [3.432, 8.661, 8.26], [2.527, 0.811, 10.454], [1.964, 4.08, 17.136], [0.709, 1.144, 8.256], [7.571, 3.904, 10.512], [4.889, 4.062, 7.388], [9.269, 6.177, 11.228], [2.571, 5.163, 8.089], [4.986, 8.916, 5.86], [1.504, 7.34, 10.661], [1.618, 0.181, 9.252], [1.154, 9.25, 12.482], [0.806, 8.001, 5.368], [0.138, 6.085, 7.033], [6.625, 2.439, 6.237], [8.833, 0.583, 12.933], [7.674, 1.119, 10.691], [8.153, 5.659, 12.327], [1.714, 3.277, 11.916], [8.661, 6.097, 9.704], [3.076, 7.314, 10.984], [2.778, 10.134, 8.253], [2.667, 9.165, 13.115], [1.266, 2.675, 8.143], [3.678, 4.028, 8.454], [6.469, 0.862, 6.757], [3.642, 5.844, 11.019], [3.924, 0.778, 11.319], [7.672, 2.909, 12.794], [7.447, 4.266, 8.018], [7.717, 10.283, 6.701], [4.834, 8.659, 7.466], [3.55, 8.438, 5.173], [6.681, 0.29, 9.735], [1.484, 5.181, 6.863], [7.299, 7.582, 7.451], [3.1, 4.061, 13.966], [7.569, 9.498, 9.186], [9.852, 2.439, 11.383], [5.354, 0.035, 5.832], [3.683, 10.263, 12.541], [2.321, 7.546, 5.796], [10.934, 3.747, 15.048], [1.059, 6.119, 19.13], [4.62, 4.419, 24.734], [7.065, 7.914, 24.782], [8.803, 0.957, 20.964], [7.385, 6.162, 22.97], [8.502, 0.914, 23.25], [6.051, 7.927, 20.819], [4.664, 6.159, 22.774], [3.558, 6.166, 19.128], [3.553, 7.888, 21.094], [9.918, 9.661, 22.773], [8.502, 4.413, 23.256], [9.872, 7.914, 24.731], [4.618, 0.915, 24.725], [3.253, 7.911, 23.252], [7.06, 0.909, 24.775], [2.267, 4.532, 19.47], [5.563, 8.046, 15.104], [7.755, 8.254, 17.213], [10.196, 9.58, 20.764], [8.776, 4.388, 21.124], [9.866, 0.916, 24.726], [1.865, 8.106, 17.345], [2.276, 7.856, 19.368], [11.166, 6.162, 24.359], [8.748, 7.828, 21.154], [3.253, 4.413, 23.256], [5.918, 9.66, 24.353], [7.384, 2.664, 22.968], [2.138, 9.662, 22.972], [7.573, 4.437, 19.43], [4.148, 3.377, 18.758], [7.064, 4.409, 24.785], [11.33, 7.878, 20.901], [9.912, 2.667, 22.774], [5.915, 6.16, 24.361], [3.25, 0.914, 23.254], [4.663, 2.67, 22.775], [10.162, 6.157, 20.663], [8.505, 7.911, 23.255], [5.126, 2.611, 20.682], [2.134, 6.161, 22.965], [10.312, -0.301, 15.319], [4.959, 7.937, 17.577], [8.952, 9.319, 19.232], [10.276, 2.729, 20.68], [9.87, 4.419, 24.731], [4.666, 9.659, 22.769], [2.133, 2.662, 22.964], [3.548, 1.163, 20.896], [6.108, 4.382, 20.912], [11.341, 4.439, 20.975], [11.298, 0.871, 20.901], [2.162, 0.748, 19.384], [4.078, 5.261, 16.239], [11.165, 9.661, 24.361], [4.928, 6.151, 20.639], [1.815, 7.91, 24.781], [1.809, 0.914, 24.783], [5.915, 2.662, 24.36], [3.538, 4.388, 21.082], [1.813, 4.41, 24.782], [6.695, 2.525, 19.21], [4.622, 7.913, 24.724], [4.974, 9.66, 20.602], [11.164, 2.662, 24.358], [7.509, 7.794, 19.388], [6.431, 9.714, 19.009], [7.714, 0.765, 19.278], [7.389, 9.66, 22.962], [9.912, 6.164, 22.773], [1.937, 4.523, 15.369], [1.747, 0.969, 17.307], [1.667, 6.223, 15.144], [3.199, 0.632, 15.755], [5.177, 10.391, 16.47], [3.306, 7.796, 12.508], [10.484, 2.465, 17.22], [6.542, 4.19, 17.198], [8.851, 0.536, 14.791], [7.518, 10.097, 15.306], [3.385, 7.435, 16.035], [9.188, 0.781, 17.765], [2.308, 1.647, 14.087], [10.205, 9.26, 17.385], [4.514, 2.528, 16.074], [6.085, 8.841, 16.564], [3.513, 9.68, 19.208], [6.092, 0.837, 20.934], [8.834, 6.163, 19.137], [0.972, 9.618, 19.147], [6.34, 6.078, 19.128], [8.868, 2.135, 15.47], [9.286, 3.208, 18.929], [1.34, 2.674, 19.227], [2.743, 9.163, 14.712], [4.849, 3.884, 17.109]]}, "run_times": ["melt and quench of 2 cells with the learned potential PET-MAD, 64 runs (170 atoms): 2,051 to 5,493 s each on 4 vCPUs (AMD EPYC, Intel Xeon).", "r²SCAN relaxation, 128 runs (170 atoms): 131 to 1,350 s each on 16 vCPUs (AMD EPYC, Intel Xeon).", "HSE06 single point, 4 runs (170 atoms): 487 to 845 s each on 16 vCPUs (AMD EPYC, Intel Xeon)."]}